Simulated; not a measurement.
{"formula": "BeAsBr", "space_group": "Cmcm", "property": "effective masses", "method": {"name": "r²SCAN+rVV10 without spin–orbit coupling or phonons, as the bare bands' conductivity masses, averaged over each edge's carriers at 300 K", "program": "The DFT code and BoltzTraP2 26.3.1", "known_error": "In our tests against HSE06 with spin–orbit coupling, r²SCAN's mean masses were 8% off for the electrons of 12 semiconductors and 13% off for the holes of nine, which were mostly too light."}, "notes": ["The layers lie in the ac plane.", "A carrier's mass is the harmonic mean over directions.", "The distance to the next band is the least at one k-point, among the states within 0.1 eV of the edge.", "Coordinates of k are in the reciprocal axes of the conventional cell.", "The remaining notes are on the crystal's structure and ground state.", "The gap in r²SCAN+rVV10 is typically 20 to 30% too narrow, by our tests."], "values": {"electron_mass_mₑ": 0.27, "electron_masses_by_direction_mₑ": {"along c": 0.12, "along a": 0.81, "along b": 0.87}, "electron_mass_within_layers_mₑ": 0.2, "electron_density_of_states_mass_mₑ": 0.41, "effective_density_of_conduction_states_at_300_K_per_cm3": 6.7e+18, "conduction_bottom_at": "zone-boundary point k = (0, 1, 0)", "distance_to_the_next_conduction_band_eV": 0.21, "hole_mass_mₑ": 0.65, "hole_masses_by_direction_mₑ": {"along a": 0.28, "along b": 1.8, "along c": 1.9}, "hole_mass_within_layers_mₑ": 0.49, "hole_density_of_states_mass_mₑ": 0.93, "effective_density_of_valence_states_at_300_K_per_cm3": 2.3e+19, "valence_top_at": "zone-boundary point k = (0, 1, 0)", "distance_to_the_next_valence_band_eV": 1.48}, "structure": {"cell": {"a": 3.902, "b": 18.799, "c": 3.565}, "sites": [["Be", "4c", 0, 0.1026, 0.25], ["As", "4c", 0, 0.5432, 0.25], ["Br", "4c", 0, 0.8265, 0.25]], "relaxed_in": "r²SCAN+rVV10", "starting_structure": "a calculated one from the Open Quantum Materials Database"}, "ground_state": {"method": "r²SCAN+rVV10", "program": "dft", "energy_above_hull_meV_per_atom": 26, "magnetic_order": "none"}, "notes_on_the_results": {"notes": ["The remaining notes are on the crystal's structure and ground state.", "The crystal's relaxation began in space group P-1 with 6 atoms in the primitive cell, and ended within 0.03 Å of the higher symmetry of space group Cmcm."]}, "run_times": {"this_property": ["r²SCAN+rVV10 single point with band energies (6 atoms, 80 k-points, bands at 126 k-points): 11 s on 4 vCPUs (Intel Xeon).", "r²SCAN+rVV10 single point with band energies, 4 runs (6 atoms, 80 k-points): from 3 s (bands at 271 k-points) to 6 s (bands at 320 k-points) on 16 vCPUs, summing to 17 s.", "BoltzTraP2, band interpolation and Boltzmann transport (6 atoms, 3 bands, 624 irreducible k-points): 10 s on 4 vCPUs (AMD EPYC).", "Together these used 5.9 vCPU-minutes."]}}